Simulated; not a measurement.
{"formula": "PbSn3Te4", "space_group": "Pm-3m", "property": "orbital make-up of the electronic states", "method": {"name": "r²SCAN+rVV10, with Löwdin's projections of the states", "program": "our DFT code", "known_error": "In our tests on 61 crystals, our DFT code and VASP agreed within 0.05 eV on a centre and 1 point on a share nine times in ten, but another choice of orbitals often changes a share by 10 to 60% of itself, and typically moves a centre by 0.1 eV, or by 0.3 for an early metal's d and 0.7 for a metal's p."}, "notes": ["Our DFT code projects the states on free atoms' orbitals, made orthogonal by Löwdin's method, and our own script averages over energy, so counts and shares are approximate.", "A shell's centre is the mean energy of the middle 80% of its filled states, over all its element's atoms, and its marks are the means around their 10% and 90% points. Its count includes its share of the bonds, so a formally empty shell has one too.", "Energies are from the valence-band top, and states are counted down to −17 eV. A shell may have gaps between its marks, so its centre is a mean and needn't be a level. Weight in a distant band can pull a mark far out, and the centre too.", "The shares of the highest filled and the lowest empty state are means over any states that are degenerate with them. Those within 0.3 eV can differ, since a flatter band nearby can outweigh that state.", "The rest of the states lies in shells that aren't named, such as most elements' outer s, or in no orbital, as between the atoms.", "These states are calculated without spin–orbit coupling, which would split Pb 6p, Sn 5p and Te 5p, and could mix or swap the make-up of the band edges.", "The remaining notes are on the crystal's structure and ground state.", "Without spin–orbit coupling, the gap in r²SCAN+rVV10 of a compound of Pb, Bi or Po can be far wider than the real one, as it is in PbTe and Bi₂Te₃."], "caution": "Some of these results are doubtful; see the notes after them.", "values": {"filled_shells": {"Pb 6s": {"electrons_per_atom": 1.9, "centre_eV": -8.4, "lower_mark_eV": -11.3, "upper_mark_eV": -2.6}, "Pb 6p": {"electrons_per_atom": 1.8, "centre_eV": null, "lower_mark_eV": null, "upper_mark_eV": -2.0}, "Sn 5s": {"electrons_per_atom": 1.9, "centre_eV": -6.72, "lower_mark_eV": -9.6, "upper_mark_eV": -1.5}, "Sn 5p": {"electrons_per_atom": 1.9, "centre_eV": null, "lower_mark_eV": null, "upper_mark_eV": -1.7}, "Te 5s": {"electrons_per_atom": 1.8, "centre_eV": -11.77, "lower_mark_eV": -12.7, "upper_mark_eV": -8.1}, "Te 5p": {"electrons_per_atom": 4.3, "centre_eV": -3.21, "lower_mark_eV": -6.6, "upper_mark_eV": -1.4}}, "shares_within_0.3_eV_of_the_valence_band_top_percent": {"Te 5p": 41, "Sn 5p": 25, "Sn 5s": 22, "Te 5s": 7, "Pb 6s": 1, "the rest": 3}, "shares_within_0.3_eV_of_the_conduction_band_bottom_percent": {"Sn 5p": 70, "Te 5s": 14, "Pb 6p": 6, "Te 5p": 5, "Sn 5s": 1, "the rest": 4}, "shares_of_the_highest_filled_state_percent": {"Te 5p": 61, "Sn 5s": 37, "the rest": 3}, "shares_of_the_lowest_empty_state_percent": {"Sn 5p": 73, "Te 5s": 23, "the rest": 4}}, "structure": {"cell": {"a": 6.375}, "sites": [["Pb", "1a", 0, 0, 0], ["Sn", "3c", 0, 0.5, 0.5], ["Te", "1b", 0.5, 0.5, 0.5], ["Te", "3d", 0.5, 0, 0]], "relaxed_in": "r²SCAN+rVV10", "starting_structure": "an ordered model of a disordered alloy, made by putting other elements into a structure from the Materials Project or the Crystallography Open Database and relaxing it with the learned potential PET-OMat"}, "ground_state": {"method": "r²SCAN+rVV10", "program": "our DFT code", "energy_above_hull_meV_per_atom": 5, "magnetic_order": "none"}, "notes_on_the_results": {"notes": ["Part of Pb 6p lies far down, among the s bands, which pull its lower mark down to −11.7 eV, and can pull its centre too, which comes out at −4.44 eV, so neither is given as a value.", "Part of Sn 5p lies far down, among the s bands, which pull its lower mark down to −10.8 eV, and can pull its centre too, which comes out at −4.14 eV, so neither is given as a value.", "At the valence-band top the band is so light that few k-points lie near it, so the shares within 0.3 eV of it may be off by 10 points."]}, "run_times": {"this_property": ["Our DFT code, r²SCAN+rVV10 single point with density of states (8 atoms, 5×5×5 k-mesh, 9×9×9 k-mesh for the density of states): 9 s on 16 vCPUs (AMD EPYC)."]}}